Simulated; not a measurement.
{"formula": "Mn2Si2O7", "space_group": "C2/m", "property": "orbital make-up of the electronic states", "method": {"name": "r²SCAN+U (U = 1.7 eV on Mn), with Löwdin's projections of the states", "program": "our DFT code", "known_error": "In our tests on eleven compounds of Cr to Ni, VASP's U, which acts on other orbitals than our DFT code's, gave the d states 1 to 9 points more of the valence edge, in one made the lowest empty state another band's, and moved the d states' centre up by up to 0.4 eV and the anion's p down by up to 0.6 in the five where those were compared, while another choice of orbitals often changes a share by 10 to 60% of itself."}, "notes": ["Our DFT code projects the states on free atoms' orbitals, made orthogonal by Löwdin's method, and our own script averages over energy, so counts and shares are approximate.", "A shell's centre is the mean energy of the middle 80% of its filled states, over all its element's atoms, and its marks are the means around their 10% and 90% points. Its count includes its share of the bonds, so a formally empty shell has one too.", "What a shell has below the lowest energy that is counted, as in the 2s bands of N, O and F, is left out, so its count can be short.", "Energies are from the valence-band top, and states are counted down to −12 eV. A shell may have gaps between its marks, so its centre is a mean and needn't be a level. Weight in a distant band can pull a mark far out, and the centre too.", "The U lowers the filled states of the shell that it acts on and raises the empty ones, so these figures depend on its size.", "The shares of the highest filled and the lowest empty state are means over any states that are degenerate with them. Those within 0.3 eV can differ, since a flatter band nearby can outweigh that state.", "The rest of the states lies in shells that aren't named, such as most elements' outer s, or in no orbital, as between the atoms. Most metals' empty p shells aren't projected on, so their neighbours' counts and shares take in part of that weight.", "The remaining notes are on the crystal's structure and ground state.", "In our tests on oxides, the gap in r²SCAN with a U missed measured ones by 0.5 eV on average, and was about as often too wide as too narrow.", "r²SCAN+U can choose the wrong magnetic order, or give one to a crystal that really has none."], "caution": "The crystal's structure or ground state is in some doubt; see the notes after the results.", "structure": {"cell": {"a": 6.753, "b": 8.069, "c": 4.753, "beta": 109.55}, "sites": [["Mn", "4g", 0, 0.3133, 0], ["Si", "4i", 0.2042, 0, 0.4037], ["O", "2c", 0, 0, 0.5], ["O", "4i", 0.3983, 0, 0.7264], ["O", "8j", 0.2112, 0.1644, 0.2125]], "relaxed_in": "r²SCAN+U (U = 1.7 eV on Mn)", "starting_structure": "a calculated one from the Open Quantum Materials Database"}, "values": {"filled_shells": {"Mn 3d": {"electrons_per_atom": 4.9, "centre_eV": -2.95, "lower_mark_eV": -5.3, "upper_mark_eV": -0.5}, "Si 3p": {"electrons_per_atom": 0.9, "centre_eV": -4.54, "lower_mark_eV": -6.7, "upper_mark_eV": -1.8}, "O 2p": {"electrons_per_atom": 5.1, "centre_eV": -2.88, "lower_mark_eV": -6.1, "upper_mark_eV": -0.5}}, "shares_within_0.3_eV_of_the_valence_band_top_percent": {"O 2p": 75, "Mn 3d": 22, "Si 3p": 1, "the rest": 2}, "shares_within_0.3_eV_of_the_conduction_band_bottom_percent": {"Mn 3d": 59, "O 2p": 30, "Si 3p": 2, "the rest": 8}, "shares_of_the_highest_filled_state_percent": {"O 2p": 71, "Mn 3d": 26, "the rest": 2}, "shares_of_the_lowest_empty_state_percent": {"Mn 3d": 61, "O 2p": 26, "Si 3p": 3, "the rest": 9}}, "ground_state": {"method": "r²SCAN+U", "program": "our DFT code", "energy_above_hull_meV_per_atom": 56, "magnetic_order": "antiferromagnetic"}, "notes_on_the_results": {"notes": ["The remaining notes are on the crystal's structure and ground state.", "In rougher runs, whose k-points may differ, another magnetic order lies only 2.0 meV per Mn above the one that is given, and has a gap in r²SCAN+U that is about 0.6 eV narrower.", "The electrons with a U may settle in several states, and this is the lowest that a search found in this cell."]}, "run_times": {"this_property": ["Our DFT code, r²SCAN+U single point with density of states (11 atoms, 150 k-points, 1,573-point k-mesh for the density of states, spin-polarised): 58 s on 16 vCPUs (AMD EPYC)."]}}